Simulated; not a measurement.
{"formula": "Ti6Ni7Al16", "space_group": "Fm-3m", "property": "Bader charges", "method": {"name": "r²SCAN, with Bader's analysis of the density", "program": "our DFT code", "known_error": "In our tests on over 100 crystals, our DFT code's and VASP's mean charges of an element differed by 0.01 e in the median, and by about 0.3 e at most, in perchlorates, where our DFT code's match a calculation with all the electrons."}, "notes": ["Sites are numbered by element in the order of the structure's list, and are given only where an element's atoms differ by 0.05 e or more.", "A Bader charge is not an oxidation state: in a salt it's usually smaller, and in an alloy it also counts how the atoms share the space.", "Our own script averages the atoms' charges, and gives any maximum of the density on a bond between two like atoms of a non-metal or metalloid to those atoms.", "Electrons between the atoms, as in an electride, count as an atom's unless the density has a maximum there."], "values": {"mean_charges_e": {"Ti": 1.08, "Ni": -3.7, "Al": 1.21}, "charges_of_unlike_sites_e": {"Ni1": -3.95, "Ni2": -3.65, "Al1": 1.45, "Al2": 0.98}, "mean_basin_volumes_Å3": {"Ti": 12.3, "Ni": 26.3, "Al": 9.1}}, "structure": {"cell": {"a": 11.734}, "sites": [["Ti", "24e", 0.3173, 0, 0], ["Ni", "4a", 0, 0, 0], ["Ni", "24d", 0, 0.25, 0.25], ["Al", "32f", 0.119, 0.119, 0.119], ["Al", "32f", 0.3372, 0.3372, 0.3372]], "relaxed_in": "r²SCAN", "starting_structure": "a calculated one from the Materials Project"}, "ground_state": {"method": "r²SCAN", "program": "our DFT code", "energy_above_hull_meV_per_atom": 0, "magnetic_order": "none"}, "run_times": {"this_property": ["Our DFT code, r²SCAN single point with Bader charges (29 atoms, 6×6×6 k-mesh): 24 s on 16 vCPUs (AMD EPYC)."]}}